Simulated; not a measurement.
{"formula": "CuFeSe2", "space_group": "P-42m", "property": "the band gap in LAK, TASK, mTASK or HLE17, semilocal stand-ins for a hybrid", "method": {"name": "a meta-GGA made for gaps, starting from the crystal as relaxed in r²SCAN", "program": "VASP 6.6.1", "settings": {"functional": "HLE17"}, "run_in": "HLE17", "in_general": "Each meta-GGA is self-consistent on the ground state's structure and magnetic order, without spin–orbit coupling. In our tests against measured gaps, mean errors for s–p semiconductors and wide-gap insulators were: TASK +0.1 and −0.5 eV, mTASK +0.4 and +0.5, LAK −0.2 and −2.4, HLE17 −0.3 and −1.7, and r²SCAN −0.6 and −2.5. All were low for oxides with empty d shells, and TASK averaged −0.7 in oxides and fluorides. VASP gives the levels, and our own scripts find the band edges. Any check in GPAW calls Libxc through a wrapper of our own for LAK and HLE17, and makes some of its PAW files afresh.", "caveats": ["HLE17's authors scaled its exchange and correlation empirically, partly to match semiconductors' measured band gaps, and this crystal may have been among those used.", "X-rays barely tell Cu from Fe. Here Fe is on two sites in equal numbers, as Mössbauer spectra show. The structure was published in P-42c, but lies within 0.1 Å of one in P-42m with half the cell."]}, "structure": {"cell": {"a": 5.54, "c": 5.595}, "sites": [["Cu", "2e", 0.5, 0, 0], ["Fe", "1a", 0, 0, 0], ["Fe", "1c", 0, 0, 0.5], ["Se", "4n", 0.2474, 0.2474, 0.2536]], "relaxed_in": "r²SCAN", "starting_structure": "a guess, made by exchanging Cu and Fe in an entry of the Crystallography Open Database"}, "values": {"band_gap_in_HLE17_in_eV": 0.72, "excess_of_the_least_direct_gap_over_the_band_gap_in_HLE17_in_eV": 0.12}, "notes_on_the_results": {"notes": ["Band gap in HLE17, by VASP, on the structure and in the magnetic order that r²SCAN gave: 0.72 eV, indirect. The least direct gap is 0.85 eV. That is in the zone of the magnetic cell, which is twice as large as the crystal's primitive cell and folds its bands.", "Band gap in r²SCAN itself, by our DFT code in the ground state: 0.58 eV, indirect.", "Moments within atomic spheres in HLE17: Fe 3.33 μB (r²SCAN has 3.18 to 3.29)."]}, "run_times": {"this_calculation": ["VASP, HLE17 ground state and band-edge search, including its r²SCAN start (16 atoms, 64 k-points, spin-polarised): 65 min on 16 vCPUs (AMD EPYC)."]}}